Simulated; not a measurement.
{"formula": "WMo2Se6", "space_group": "P-6m2", "property": "orbital make-up of the electronic states", "method": {"name": "r²SCAN+rVV10, with Löwdin's projections of the states", "program": "our DFT code", "known_error": "In our tests on 61 crystals, our DFT code and VASP agreed within 0.05 eV on a centre and 1 point on a share nine times in ten, but another choice of orbitals often changes a share by 10 to 60% of itself, and typically moves a centre by 0.1 eV, or by 0.3 for an early metal's d and 0.7 for a metal's p."}, "notes": ["Our DFT code projects the states on free atoms' orbitals, made orthogonal by Löwdin's method, and our own script averages over energy, so counts and shares are approximate.", "A shell's centre is the mean energy of the middle 80% of its filled states, over all its element's atoms, and its marks are the means around their 10% and 90% points. Its count includes its share of the bonds, so a formally empty shell has one too.", "Energies are from the valence-band top, and states are counted down to −17 eV. A shell may have gaps between its marks, so its centre is a mean and needn't be a level. Weight in a distant band can pull a mark far out, and the centre too.", "The shares of the highest filled and the lowest empty state are means over any states that are degenerate with them. Those within 0.3 eV can differ, since a flatter band nearby can outweigh that state.", "The rest of the states lies in shells that aren't named, such as most elements' outer s, or in no orbital, as between the atoms. Most metals' empty p shells aren't projected on, so their neighbours' counts and shares take in part of that weight.", "These states are calculated without spin–orbit coupling, which would split Se 4p and W 5d."], "caution": "The crystal's structure or ground state is in some doubt; see the notes after the results.", "values": {"filled_shells": {"W 5d": {"electrons_per_atom": 5.0, "centre_eV": -3.12, "lower_mark_eV": null, "upper_mark_eV": -0.8}, "Mo 4d": {"electrons_per_atom": 5.2, "centre_eV": -3.02, "lower_mark_eV": null, "upper_mark_eV": -0.9}, "Se 4p": {"electrons_per_atom": 4.2, "centre_eV": -3.57, "lower_mark_eV": -5.8, "upper_mark_eV": -1.4}}, "shares_within_0.3_eV_of_the_valence_band_top_percent": {"W 5d": 47, "Se 4p": 28, "Mo 4d": 19, "the rest": 6}, "shares_within_0.3_eV_of_the_conduction_band_bottom_percent": {"Mo 4d": 58, "Se 4p": 29, "W 5d": 7, "the rest": 7}, "shares_of_the_highest_filled_state_percent": {"W 5d": 40, "Se 4p": 29, "Mo 4d": 24, "the rest": 7}, "shares_of_the_lowest_empty_state_percent": {"Mo 4d": 44, "Se 4p": 36, "W 5d": 12, "the rest": 7}}, "structure": {"cell": {"a": 3.303, "c": 20.28}, "sites": [["W", "1a", 0, 0, 0], ["Mo", "2h", "1/3", "2/3", 0.3235], ["Se", "2g", 0, 0, 0.2417], ["Se", "2g", 0, 0, 0.4052], ["Se", "2h", "1/3", "2/3", 0.0821]], "relaxed_in": "r²SCAN+rVV10", "starting_structure": "a calculated one from the Alexandria database"}, "ground_state": {"method": "r²SCAN+rVV10", "program": "our DFT code", "energy_above_hull_meV_per_atom": 9, "magnetic_order": "none"}, "notes_on_the_results": {"notes": ["Part of W 5d lies far down, among the s bands, which pull its lower mark down to −8.1 eV, so that isn't given as a value.", "Part of Mo 4d lies far down, among the s bands, which pull its lower mark down to −7.5 eV, so that isn't given as a value.", "The remaining notes are on the crystal's structure and ground state.", "At its size, the gap in r²SCAN+rVV10 is typically 20 to 40% too narrow, by our tests, and can be under half the real one."]}, "run_times": {"this_property": ["Our DFT code, r²SCAN+rVV10 single point with density of states (9 atoms, 243 k-points, 1,083-point k-mesh for the density of states): 18 s on 16 vCPUs (AMD EPYC)."]}}